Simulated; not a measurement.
{"formula": "ErW(CN)8·4H2O", "space_group": "P4/nmm", "property": "electric field gradients and quadrupole couplings", "method": {"name": "r²SCAN+rVV10", "program": "our DFT code", "known_error": "In our tests on 74 crystals, none a known magnet or with a U, 83 quadrupole couplings lay typically 10% from the measured ones, but small ones can be far off, and in four salts with nearly degenerate d orbitals Fe's Mössbauer splittings were mostly 1.6 to 3 times too large."}, "notes": ["The gradients are for atoms at rest. Vzz is the tensor's principal value of largest size. A coupling is the size of eQVzz/h, for the isotope's tabulated quadrupole moment Q (Stone, IAEA, INDC(NDS)-0833, 2021). A site's number counts its element's sites in the structure's order.", "Spin–orbit coupling is left out, which can move the gradients at and beside W. In our tests it moved some heavy elements' by next to nothing, and Bi's in Bi₂Se₃ by over half.", "We haven't compared a gradient at W with measurement, so the known error doesn't cover it.", "The gradients are those of the magnetic state, whose order, uneven filling of the orbitals or slight distortion can give a site a gradient or an asymmetry that the structure's symmetry forbids. Where it makes a site's atoms differ, the largest is given. An NQR line leaves out the hyperfine field of that order, which would split it.", "Our tests had no ²H, and no ¹⁴N in a molecule. Where water or a CH₃, NH₃ or NH₄ group turns, a measured coupling is an average, and can be far smaller.", "Any hyperfine field from the 4f moments of Er is left out.", "The remaining notes are on the crystal's structure and ground state.", "Er is calculated as trivalent, with its 4f electrons held in the core, so their moment and levels are left out. Its PAW file is pslibrary's, regenerated with an added f projector that was set by agreement with VASP.", "Without a U, the gap in r²SCAN+rVV10 of a compound with moments on an open d shell can be several times too narrow.", "r²SCAN+rVV10 can choose the wrong magnetic order, or give one to a crystal that really has none."], "caution": "The crystal's structure or ground state is in some doubt; see the notes after the results.", "values": {"sites": {"Er": {"Vzz_1e21_V_per_m2": null}, "W": {"Vzz_1e21_V_per_m2": 0.75, "asymmetry": 0.0}, "C1": {"Vzz_1e21_V_per_m2": -5.21, "asymmetry": 0.1}, "C2": {"Vzz_1e21_V_per_m2": -5.03, "asymmetry": 0.06}, "O": {"Vzz_1e21_V_per_m2": -13.9, "asymmetry": 0.7, "isotope": "17O", "quadrupole_coupling_size_MHz": 8.59, "highest_NQR_line_MHz": 2.39}, "N1": {"Vzz_1e21_V_per_m2": -6.92, "asymmetry": 0.15, "Vzz_axis": "towards a neighbouring C", "isotope": "14N", "quadrupole_coupling_size_MHz": 3.42, "highest_NQR_line_MHz": 2.69}, "N2": {"Vzz_1e21_V_per_m2": -6.92, "asymmetry": 0.1, "Vzz_axis": "towards a neighbouring C", "isotope": "14N", "quadrupole_coupling_size_MHz": 3.42, "highest_NQR_line_MHz": 2.65}, "H": {"Vzz_1e21_V_per_m2": 3.52, "asymmetry": 0.14, "isotope": "2H", "quadrupole_coupling_size_MHz": 0.243, "highest_NQR_line_MHz": 0.191}}}, "structure": {"origin_choice": 2, "cell": {"a": 10.393, "c": 7.669}, "sites": [["Er", "2c", 0.25, 0.25, 0.2923], ["W", "2a", 0.75, 0.25, 0], ["C", "8i", 0.25, 0.5529, 0.0807], ["C", "8i", 0.25, 0.6293, 0.772], ["O", "8j", 0.1146, 0.1146, 0.4503], ["N", "8i", 0.25, 0.0522, 0.1301], ["N", "8i", 0.25, 0.5658, 0.6481], ["H", "16k", 0.0433, 0.1501, 0.5181]], "relaxed_in": "r²SCAN+rVV10", "starting_structure": "a measured one from the Crystallography Open Database"}, "ground_state": {"method": "r²SCAN+rVV10", "program": "our DFT code", "energy_above_hull_meV_per_atom": 390, "magnetic_order_without_4f_moments": "antiferromagnetic"}, "notes_on_the_results": {"notes": ["In 10²¹ V/m², Vzz comes out as +11.1 (asymmetry 0.00) at Er. That isn't given as a value, since the 4f electrons are frozen as a round shell, which leaves out their own gradient.", "By Löwdin's projections, N1's p orbital along the axis of Vzz holds 1.45 electrons, and the two across it 1.16 each on average; N2's p orbital along the axis of Vzz holds 1.46 electrons, and the two across it 1.16 each on average. These counts move charge from anions to cations, so they compare only between sites with like neighbours, and to about 0.03 electron. In our tests such counts followed large changes of a gradient, but not always those of about 10%.", "The remaining notes are on the crystal's structure and ground state.", "The ground state leaves out spin–orbit coupling, which is strong on W, and can change or remove the moments, and with them the order and any gap."]}, "run_times": {"this_property": ["Our DFT code, r²SCAN+rVV10 single point with electric field gradients (120 atoms, 36 k-points, spin-polarised): 2.0 min on 16 vCPUs (AMD EPYC).", "Our DFT code, r²SCAN+rVV10 single point (120 atoms, 36 k-points, spin-polarised): 3.6 min on 16 vCPUs (AMD EPYC).", "Together these used 90 vCPU-minutes."]}}